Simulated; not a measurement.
{"formula": "Pb2GeSbS5", "space_group": "Cmc2_1", "property": "plasma frequency and Fermi velocity", "method": {"name": "r²SCAN+rVV10", "program": "The DFT code and BoltzTraP2 26.3.1", "known_error": "In our tests on 28 metals, its plasma frequencies missed the measured ones by 13% in the median and were mostly too high, most of all in the magnets Fe and FeSn, at 1.7 and 2.6 times the measured."}, "notes": ["BoltzTraP2 interpolated the bands from 1656 irreducible k-points. The sums over the Fermi surface are at 300 K, without spin–orbit coupling. The plasma frequency is Drude's, unscreened. All electrons are taken to have one mean free path λ, which isn't calculated. Correlations that make electrons heavier are left out."], "caution": "Some of these results are doubtful; see the notes after them.", "values": {"plasma_frequency_eV": 2.57, "rms_fermi_velocity_1e5_m_per_s": 7.41, "resistivity_times_mean_free_path_1e-16_ohm_m2": 63.0, "lowest_plasma_frequency_eV": 0.53, "highest_plasma_frequency_eV": 4.3, "resistivity_times_mean_free_path_along_best_axis_1e-16_ohm_m2": 24.1, "resistivity_times_mean_free_path_along_worst_axis_1e-16_ohm_m2": null}, "structure": {"cell": {"a": 4.21, "b": 17.281, "c": 11.866}, "sites": [["Pb", "4a", 0, 0.1165, 0], ["Pb", "4a", 0, 0.1216, 0.3548], ["Ge", "4a", 0, 0.455, 0.0899], ["Sb", "4a", 0, 0.2043, 0.704], ["S", "4a", 0, 0.0175, 0.665], ["S", "4a", 0, 0.2868, 0.3435], ["S", "4a", 0, 0.3279, 0.0323], ["S", "4a", 0, 0.3457, 0.6793], ["S", "4a", 0, 0.4862, 0.4204]], "relaxed_in": "r²SCAN+rVV10", "starting_structure": "a calculated one from the Alexandria database"}, "ground_state": {"method": "r²SCAN+rVV10", "program": "dft", "energy_above_hull_meV_per_atom": 58, "magnetic_order": "none"}, "notes_on_the_results": {"notes": ["The plasma frequency is 4.30 eV along a, 1.01 along c and 0.53 along b, with a root mean square of 2.57. On their own k-mesh, these sums have 0.11 states per eV and atom at the Fermi level.", "The resistivity times λ is 24.1 × 10⁻¹⁶ Ω m² along a, 192 along c and 1100 along b, with a harmonic mean of 63.0. A product of over 999 isn't given as a value, since it is only rough, and the k-mesh's noise can make it far too low.", "Its free electrons move almost only along one direction. Such a metal often opens a gap by a Peierls distortion, which needs a larger cell or less symmetry than the relaxation allows."]}, "run_times": {"this_property": ["r²SCAN+rVV10 single point with band energies, 10 runs (18 atoms, 120 k-points): from 20 s (bands at 48 k-points) to 1.9 min (bands at 828 k-points) on 16 vCPUs (Intel Xeon), summing to 12 min.", "BoltzTraP2, band interpolation and Boltzmann transport, 5 runs (18 atoms, 4 bands): from 2 s (48 irreducible k-points) to 13 s (1,656 irreducible k-points) on 4 vCPUs (Intel Xeon), summing to 23 s.", "Together these used 3.1 vCPU-hours."]}}